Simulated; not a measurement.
{"series": "On fluorides and fluorinated surfaces, BFCl₂ hands one Cl to a metal atom, and leaves with one of the surface's halogen atoms", "what_changes": "the surface", "about": "These values are gathered from the members' own records, and the series may have further members that aren't given here. A pair of members is compared in the methods that have both. The methods disagree on it if two put it in opposite orders, each by more than any stated margin, and it's otherwise too close to tell if one is within that margin. Signs are counted likewise. A percentage is null where the mean size is within the margin. Agreement between methods doesn't show that they're right.", "quantities": [{"quantity": "the barrier from the lowest earlier minimum on the surface to the saddle, in eV", "methods_and_checks": ["A model of a step in thermal atomic layer etching. Materials and reagents are varied systematically, so this pair needn't be a known or workable etch. A star marks what is bound to the surface. Each gas is the one written molecule, though some would condense or form dimers, as those of Al and Ga do strongly. Plane-wave PAW DFT on slabs in the DFT code, with no zero-point terms. A learned potential proposed the structures, r²SCAN+rVV10 converged them, and any other method is a single point on those. This sort missed our check against the temperatures at which chlorosilanes begin to exchange Cl for F on fluoride powders, which tests only an order. Over 14 cases, the path's highest point over the free reagent in r²SCAN+rVV10 put 16 of 22 like pairs (73%) in the measured order, where the mark was 75% and chance gives 50%. No other reagent or sort of surface was tested. Si(CH₃)₄, which doesn't react, lay above SiCl₄ on 5 of the 5 fluorides that have both values, where the mark was 5 of 6. No single step's measured barrier was found. RPBE has no dispersion term, so can put a state that dispersion binds, as it does a large adsorbed molecule, far too high. The methods' agreement is therefore also counted without it. A search with twice the effort and another seed led DFT to a highest saddle or a product over 0.1 eV lower in 8 of 28 repeated cases (by up to 1.19 eV), and to another sort of outcome in 3. On bare oxides alone, it found a lower one in 4 of 7. "], "members": [{"member": "LiF(100)", "note": "F* + BFCl₂ → Cl* + BF₂Cl. B goes to a bridging F of the same Li atom. The B–F bond is already made at the path's start, so its saddle is only a later part's, and an earlier one may lie higher. Its own record lists a doubt.", "r²SCAN+rVV10": 0.6, "HSE06-D3(BJ)": 0.56, "rev-vdW-DF2": 0.52, "RPBE": 0.27, "ωB97M-V": 0.59}, {"member": "fluorinated wurtzite ZnO(10-10), with 11.9 F per nm²", "note": "F* + BFCl₂ → Cl* + BF₂Cl. B goes to a bridging F of the same Zn atom. Another pose relaxed to a reacted state, so there may be an easier way. The B–F bond forms before the path's start. Any barrier on the way into that adduct is unknown. It's on the prepared surface, which can rebuild to a lower form. Its own record lists a doubt.", "r²SCAN+rVV10": 0.09, "HSE06-D3(BJ)": 0.06, "rev-vdW-DF2": 0.02, "RPBE": -0.09, "ωB97M-V": 0.06}], "agreement": {"margin": 0.03, "all methods but RPBE": {"on_each_member's_sign": {"agree": 1, "disagree": 0, "too_close_to_tell": 1}, "on_each_pair's_order": {"agree": 1, "disagree": 0}}, "all methods": {"on_each_member's_sign": {"agree": 1, "disagree": 1}, "on_each_pair's_order": {"agree": 1, "disagree": 0}}, "HSE06-D3(BJ) against r²SCAN+rVV10": {"on_each_member's_sign": {"agree": 2, "disagree": 0}, "on_each_pair's_order": {"agree": 1, "disagree": 0}, "mean_difference": -0.035, "mean_absolute_difference_as_percent_of_the_mean_size": 10.1, "mean_absolute_difference_in_changes_between_members_as_percent_of_their_mean_size": 2.0}, "rev-vdW-DF2 against r²SCAN+rVV10": {"on_each_member's_sign": {"agree": 1, "disagree": 0, "too_close_to_tell": 1}, "on_each_pair's_order": {"agree": 1, "disagree": 0}, "mean_difference": -0.075, "mean_absolute_difference_as_percent_of_the_mean_size": 21.7, "mean_absolute_difference_in_changes_between_members_as_percent_of_their_mean_size": 2.0}, "ωB97M-V against r²SCAN+rVV10": {"on_each_member's_sign": {"agree": 2, "disagree": 0}, "on_each_pair's_order": {"agree": 1, "disagree": 0}, "mean_difference": -0.02, "mean_absolute_difference_as_percent_of_the_mean_size": 5.8, "mean_absolute_difference_in_changes_between_members_as_percent_of_their_mean_size": 3.9}, "RPBE against r²SCAN+rVV10": {"on_each_member's_sign": {"agree": 1, "disagree": 1}, "on_each_pair's_order": {"agree": 1, "disagree": 0}, "mean_difference": -0.255, "mean_absolute_difference_as_percent_of_the_mean_size": 73.9, "mean_absolute_difference_in_changes_between_members_as_percent_of_their_mean_size": 29.4}}}, {"quantity": "the largest rise on the whole way from the reactants to the products, any desorption included, in eV", "methods_and_checks": ["A model of a step in thermal atomic layer etching. Materials and reagents are varied systematically, so this pair needn't be a known or workable etch. A star marks what is bound to the surface. Each gas is the one written molecule, though some would condense or form dimers, as those of Al and Ga do strongly. Plane-wave PAW DFT on slabs in the DFT code, with no zero-point terms. A learned potential proposed the structures, r²SCAN+rVV10 converged them, and any other method is a single point on those. This sort missed our check against the temperatures at which chlorosilanes begin to exchange Cl for F on fluoride powders, which tests only an order. Over 14 cases, the path's highest point over the free reagent in r²SCAN+rVV10 put 16 of 22 like pairs (73%) in the measured order, where the mark was 75% and chance gives 50%. No other reagent or sort of surface was tested. Si(CH₃)₄, which doesn't react, lay above SiCl₄ on 5 of the 5 fluorides that have both values, where the mark was 5 of 6. No single step's measured barrier was found. RPBE has no dispersion term, so can put a state that dispersion binds, as it does a large adsorbed molecule, far too high. The methods' agreement is therefore also counted without it. A search with twice the effort and another seed led DFT to a highest saddle or a product over 0.1 eV lower in 8 of 28 repeated cases (by up to 1.19 eV), and to another sort of outcome in 3. On bare oxides alone, it found a lower one in 4 of 7. "], "members": [{"member": "LiF(100)", "note": "F* + BFCl₂ → Cl* + BF₂Cl. B goes to a bridging F of the same Li atom. The B–F bond is already made at the path's start, so its saddle is only a later part's, and an earlier one may lie higher. In r²SCAN+rVV10 it is the leaving molecule's desorption (with any later settling of the surface), after the exchange, from the most strongly bound state that a separate search found, into which no path was calculated. Along the path alone it's 0.60 eV. Its own record lists a doubt.", "r²SCAN+rVV10": 0.93, "HSE06-D3(BJ)": 0.95, "rev-vdW-DF2": 0.67, "RPBE": 0.27, "ωB97M-V": 0.85}, {"member": "fluorinated wurtzite ZnO(10-10), with 11.9 F per nm²", "note": "F* + BFCl₂ → Cl* + BF₂Cl. B goes to a bridging F of the same Zn atom. Another pose relaxed to a reacted state, so there may be an easier way. The B–F bond forms before the path's start. Any barrier on the way into that adduct is unknown. It's on the prepared surface, which can rebuild to a lower form. Its own record lists a doubt.", "r²SCAN+rVV10": 1.08, "HSE06-D3(BJ)": 0.91, "rev-vdW-DF2": 0.72, "RPBE": 0.08, "ωB97M-V": 0.93}], "agreement": {"margin": 0.03, "all methods but RPBE": {"on_each_member's_sign": {"agree": 2, "disagree": 0}, "on_each_pair's_order": {"agree": 0, "disagree": 1}}, "all methods": {"on_each_member's_sign": {"agree": 2, "disagree": 0}, "on_each_pair's_order": {"agree": 0, "disagree": 1}}, "HSE06-D3(BJ) against r²SCAN+rVV10": {"on_each_member's_sign": {"agree": 2, "disagree": 0}, "on_each_pair's_order": {"agree": 0, "disagree": 1}, "mean_difference": -0.075, "mean_absolute_difference_as_percent_of_the_mean_size": 9.5, "mean_absolute_difference_in_changes_between_members_as_percent_of_their_mean_size": 126.7}, "rev-vdW-DF2 against r²SCAN+rVV10": {"on_each_member's_sign": {"agree": 2, "disagree": 0}, "on_each_pair's_order": {"agree": 1, "disagree": 0}, "mean_difference": -0.31, "mean_absolute_difference_as_percent_of_the_mean_size": 30.8, "mean_absolute_difference_in_changes_between_members_as_percent_of_their_mean_size": 66.7}, "ωB97M-V against r²SCAN+rVV10": {"on_each_member's_sign": {"agree": 2, "disagree": 0}, "on_each_pair's_order": {"agree": 1, "disagree": 0}, "mean_difference": -0.115, "mean_absolute_difference_as_percent_of_the_mean_size": 11.4, "mean_absolute_difference_in_changes_between_members_as_percent_of_their_mean_size": 46.7}, "RPBE against r²SCAN+rVV10": {"on_each_member's_sign": {"agree": 2, "disagree": 0}, "on_each_pair's_order": {"agree": 0, "disagree": 1}, "mean_difference": -0.83, "mean_absolute_difference_as_percent_of_the_mean_size": 82.6, "mean_absolute_difference_in_changes_between_members_as_percent_of_their_mean_size": 226.7}}}, {"quantity": "the saddle's energy from the gas, in eV", "methods_and_checks": ["A model of a step in thermal atomic layer etching. Materials and reagents are varied systematically, so this pair needn't be a known or workable etch. A star marks what is bound to the surface. Each gas is the one written molecule, though some would condense or form dimers, as those of Al and Ga do strongly. Plane-wave PAW DFT on slabs in the DFT code, with no zero-point terms. A learned potential proposed the structures, r²SCAN+rVV10 converged them, and any other method is a single point on those. This sort missed our check against the temperatures at which chlorosilanes begin to exchange Cl for F on fluoride powders, which tests only an order. Over 14 cases, the path's highest point over the free reagent in r²SCAN+rVV10 put 16 of 22 like pairs (73%) in the measured order, where the mark was 75% and chance gives 50%. No other reagent or sort of surface was tested. Si(CH₃)₄, which doesn't react, lay above SiCl₄ on 5 of the 5 fluorides that have both values, where the mark was 5 of 6. No single step's measured barrier was found. RPBE has no dispersion term, so can put a state that dispersion binds, as it does a large adsorbed molecule, far too high. The methods' agreement is therefore also counted without it. A search with twice the effort and another seed led DFT to a highest saddle or a product over 0.1 eV lower in 8 of 28 repeated cases (by up to 1.19 eV), and to another sort of outcome in 3. On bare oxides alone, it found a lower one in 4 of 7. "], "members": [{"member": "LiF(100)", "note": "F* + BFCl₂ → Cl* + BF₂Cl. B goes to a bridging F of the same Li atom. The B–F bond is already made at the path's start, so its saddle is only a later part's, and an earlier one may lie higher. Its own record lists a doubt.", "r²SCAN+rVV10": -0.37, "HSE06-D3(BJ)": -0.52, "rev-vdW-DF2": -0.21, "RPBE": 0.21, "ωB97M-V": -0.34}, {"member": "fluorinated wurtzite ZnO(10-10), with 11.9 F per nm²", "note": "F* + BFCl₂ → Cl* + BF₂Cl. B goes to a bridging F of the same Zn atom. Another pose relaxed to a reacted state, so there may be an easier way. The B–F bond forms before the path's start. Any barrier on the way into that adduct is unknown. It's on the prepared surface, which can rebuild to a lower form. Its own record lists a doubt.", "r²SCAN+rVV10": -1.09, "HSE06-D3(BJ)": -1.03, "rev-vdW-DF2": -0.84, "RPBE": 0.0, "ωB97M-V": -1.02}], "agreement": {"margin": 0.03, "all methods but RPBE": {"on_each_member's_sign": {"agree": 2, "disagree": 0}, "on_each_pair's_order": {"agree": 1, "disagree": 0}}, "all methods": {"on_each_member's_sign": {"agree": 0, "disagree": 1, "too_close_to_tell": 1}, "on_each_pair's_order": {"agree": 1, "disagree": 0}}, "HSE06-D3(BJ) against r²SCAN+rVV10": {"on_each_member's_sign": {"agree": 2, "disagree": 0}, "on_each_pair's_order": {"agree": 1, "disagree": 0}, "mean_difference": -0.045, "mean_absolute_difference_as_percent_of_the_mean_size": 14.4, "mean_absolute_difference_in_changes_between_members_as_percent_of_their_mean_size": 29.2}, "rev-vdW-DF2 against r²SCAN+rVV10": {"on_each_member's_sign": {"agree": 2, "disagree": 0}, "on_each_pair's_order": {"agree": 1, "disagree": 0}, "mean_difference": 0.205, "mean_absolute_difference_as_percent_of_the_mean_size": 28.1, "mean_absolute_difference_in_changes_between_members_as_percent_of_their_mean_size": 12.5}, "ωB97M-V against r²SCAN+rVV10": {"on_each_member's_sign": {"agree": 2, "disagree": 0}, "on_each_pair's_order": {"agree": 1, "disagree": 0}, "mean_difference": 0.05, "mean_absolute_difference_as_percent_of_the_mean_size": 6.8, "mean_absolute_difference_in_changes_between_members_as_percent_of_their_mean_size": 5.6}, "RPBE against r²SCAN+rVV10": {"on_each_member's_sign": {"agree": 0, "disagree": 1, "too_close_to_tell": 1}, "on_each_pair's_order": {"agree": 1, "disagree": 0}, "mean_difference": 0.835, "mean_absolute_difference_as_percent_of_the_mean_size": 114.4, "mean_absolute_difference_in_changes_between_members_as_percent_of_their_mean_size": 70.8}}}, {"quantity": "the adsorption energy, in eV", "methods_and_checks": ["A model of a step in thermal atomic layer etching. Materials and reagents are varied systematically, so this pair needn't be a known or workable etch. A star marks what is bound to the surface. Each gas is the one written molecule, though some would condense or form dimers, as those of Al and Ga do strongly. Plane-wave PAW DFT on slabs in the DFT code, with no zero-point terms. A learned potential proposed the structures, r²SCAN+rVV10 converged them, and any other method is a single point on those. This sort missed our check against the temperatures at which chlorosilanes begin to exchange Cl for F on fluoride powders, which tests only an order. Over 14 cases, the path's highest point over the free reagent in r²SCAN+rVV10 put 16 of 22 like pairs (73%) in the measured order, where the mark was 75% and chance gives 50%. No other reagent or sort of surface was tested. Si(CH₃)₄, which doesn't react, lay above SiCl₄ on 5 of the 5 fluorides that have both values, where the mark was 5 of 6. No single step's measured barrier was found. RPBE has no dispersion term, so can put a state that dispersion binds, as it does a large adsorbed molecule, far too high. The methods' agreement is therefore also counted without it. A search with twice the effort and another seed led DFT to a highest saddle or a product over 0.1 eV lower in 8 of 28 repeated cases (by up to 1.19 eV), and to another sort of outcome in 3. On bare oxides alone, it found a lower one in 4 of 7. "], "members": [{"member": "LiF(100)", "note": "F* + BFCl₂ → Cl* + BF₂Cl. The gas is bound as an adduct, by its B to the surface's F. Its own record lists a doubt.", "r²SCAN+rVV10": -0.97, "HSE06-D3(BJ)": -1.08, "rev-vdW-DF2": -0.73, "RPBE": -0.06, "ωB97M-V": -0.93}, {"member": "fluorinated wurtzite ZnO(10-10), with 11.9 F per nm²", "note": "F* + BFCl₂ → Cl* + BF₂Cl. The gas is bound as an adduct, by its B to the surface's F. It's on the prepared surface, which can rebuild to a lower form. Its own record lists a doubt.", "r²SCAN+rVV10": -1.18, "HSE06-D3(BJ)": -1.09, "rev-vdW-DF2": -0.86, "RPBE": 0.08, "ωB97M-V": -1.08}], "agreement": {"margin": 0.03, "all methods but RPBE": {"on_each_member's_sign": {"agree": 2, "disagree": 0}, "on_each_pair's_order": {"agree": 0, "disagree": 0, "too_close_to_tell": 1}}, "all methods": {"on_each_member's_sign": {"agree": 1, "disagree": 1}, "on_each_pair's_order": {"agree": 0, "disagree": 1}}, "HSE06-D3(BJ) against r²SCAN+rVV10": {"on_each_member's_sign": {"agree": 2, "disagree": 0}, "on_each_pair's_order": {"agree": 0, "disagree": 0, "too_close_to_tell": 1}, "mean_difference": -0.01, "mean_absolute_difference_as_percent_of_the_mean_size": 9.3, "mean_absolute_difference_in_changes_between_members_as_percent_of_their_mean_size": 95.2}, "rev-vdW-DF2 against r²SCAN+rVV10": {"on_each_member's_sign": {"agree": 2, "disagree": 0}, "on_each_pair's_order": {"agree": 1, "disagree": 0}, "mean_difference": 0.28, "mean_absolute_difference_as_percent_of_the_mean_size": 26.0, "mean_absolute_difference_in_changes_between_members_as_percent_of_their_mean_size": 38.1}, "ωB97M-V against r²SCAN+rVV10": {"on_each_member's_sign": {"agree": 2, "disagree": 0}, "on_each_pair's_order": {"agree": 1, "disagree": 0}, "mean_difference": 0.07, "mean_absolute_difference_as_percent_of_the_mean_size": 6.5, "mean_absolute_difference_in_changes_between_members_as_percent_of_their_mean_size": 28.6}, "RPBE against r²SCAN+rVV10": {"on_each_member's_sign": {"agree": 1, "disagree": 1}, "on_each_pair's_order": {"agree": 0, "disagree": 1}, "mean_difference": 1.08, "mean_absolute_difference_as_percent_of_the_mean_size": 100.9, "mean_absolute_difference_in_changes_between_members_as_percent_of_their_mean_size": 166.7}}}, {"quantity": "the reaction energy, in eV", "methods_and_checks": ["A model of a step in thermal atomic layer etching. Materials and reagents are varied systematically, so this pair needn't be a known or workable etch. A star marks what is bound to the surface. Each gas is the one written molecule, though some would condense or form dimers, as those of Al and Ga do strongly. Plane-wave PAW DFT on slabs in the DFT code, with no zero-point terms. A learned potential proposed the structures, r²SCAN+rVV10 converged them, and any other method is a single point on those. This sort missed our check against the temperatures at which chlorosilanes begin to exchange Cl for F on fluoride powders, which tests only an order. Over 14 cases, the path's highest point over the free reagent in r²SCAN+rVV10 put 16 of 22 like pairs (73%) in the measured order, where the mark was 75% and chance gives 50%. No other reagent or sort of surface was tested. Si(CH₃)₄, which doesn't react, lay above SiCl₄ on 5 of the 5 fluorides that have both values, where the mark was 5 of 6. No single step's measured barrier was found. RPBE has no dispersion term, so can put a state that dispersion binds, as it does a large adsorbed molecule, far too high. The methods' agreement is therefore also counted without it. A search with twice the effort and another seed led DFT to a highest saddle or a product over 0.1 eV lower in 8 of 28 repeated cases (by up to 1.19 eV), and to another sort of outcome in 3. On bare oxides alone, it found a lower one in 4 of 7. "], "members": [{"member": "LiF(100)", "note": "F* + BFCl₂ → Cl* + BF₂Cl. Its own record lists a doubt.", "r²SCAN+rVV10": -0.34, "HSE06-D3(BJ)": -0.49, "rev-vdW-DF2": -0.22, "RPBE": -0.11, "ωB97M-V": -0.39}, {"member": "fluorinated wurtzite ZnO(10-10), with 11.9 F per nm²", "note": "F* + BFCl₂ → Cl* + BF₂Cl. It's on the prepared surface, which can rebuild to a lower form. The surface after is in the lowest form that was found with the ligand on that atom, and not the path's own. Its own record lists a doubt.", "r²SCAN+rVV10": -1.22, "rev-vdW-DF2": -1.14, "RPBE": -0.93, "HSE06-D3(BJ)": -1.28, "ωB97M-V": -1.22}], "agreement": {"margin": 0.03, "all methods but RPBE": {"on_each_member's_sign": {"agree": 2, "disagree": 0}, "on_each_pair's_order": {"agree": 1, "disagree": 0}}, "all methods": {"on_each_member's_sign": {"agree": 2, "disagree": 0}, "on_each_pair's_order": {"agree": 1, "disagree": 0}}, "HSE06-D3(BJ) against r²SCAN+rVV10": {"on_each_member's_sign": {"agree": 2, "disagree": 0}, "on_each_pair's_order": {"agree": 1, "disagree": 0}, "mean_difference": -0.105, "mean_absolute_difference_as_percent_of_the_mean_size": 13.5, "mean_absolute_difference_in_changes_between_members_as_percent_of_their_mean_size": 10.2}, "rev-vdW-DF2 against r²SCAN+rVV10": {"on_each_member's_sign": {"agree": 2, "disagree": 0}, "on_each_pair's_order": {"agree": 1, "disagree": 0}, "mean_difference": 0.1, "mean_absolute_difference_as_percent_of_the_mean_size": 12.8, "mean_absolute_difference_in_changes_between_members_as_percent_of_their_mean_size": 4.5}, "ωB97M-V against r²SCAN+rVV10": {"on_each_member's_sign": {"agree": 2, "disagree": 0}, "on_each_pair's_order": {"agree": 1, "disagree": 0}, "mean_difference": -0.025, "mean_absolute_difference_as_percent_of_the_mean_size": 3.2, "mean_absolute_difference_in_changes_between_members_as_percent_of_their_mean_size": 5.7}, "RPBE against r²SCAN+rVV10": {"on_each_member's_sign": {"agree": 2, "disagree": 0}, "on_each_pair's_order": {"agree": 1, "disagree": 0}, "mean_difference": 0.26, "mean_absolute_difference_as_percent_of_the_mean_size": 33.3, "mean_absolute_difference_in_changes_between_members_as_percent_of_their_mean_size": 6.8}}}]}